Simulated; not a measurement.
{"case": "C in place of N at the interface of Al₀.₂₅Ga₀.₇₅N on GaN(0001)", "method": "The results below are calculated by density functional theory, and not measured. Each follows the name of its functional. The learned potential PET-MAD relaxed 94 starting structures. From its lowest and displacements of the best, r²SCAN in our DFT code (PAW, 500 eV, Gaussian smearing of 0.1 eV) relaxed 21 to 0.02 eV/Å on a shifted 4×4 k-mesh, and gave the listed sites' values on 10×10. The cell keeps the clean superlattice's size. HSE06, also in our DFT code, ran on the whole cell at r²SCAN's structures. Its value is its difference from r²SCAN on 4×4, added to r²SCAN's. Taking that on 3×3 instead moves the energies and shifts that are given by up to 0.01 eV. For 4 of HSE06's sites our DFT code warned that a state with a gap or unpaired electrons might lie lower, which wasn't pursued. Band edges are the bulk crystal's in the same functional, placed in the cell by the potential at its atoms. A site has spin only where a moment is given, but HSE06 also allows it on the others that have no wide gap. Nothing has spin–orbit coupling.", "check_against_measurements": "Eight partition energies, of B, P and As between Si or Ge and SiGe and of Be and Zn at junctions on GaAs and InP, were compared with values worked out from measured concentrations, after scaling to the measured alloy where that differed. r²SCAN had the preferred side right in all eight and missed them by 0.05 eV (root mean square), and HSE06 by 0.07 eV, against 0.12 eV for guessing no preference. Arsenic was tested only against Ge, and the values on Si are means over two ordered alloys, of which that with 25% Ge gave P no preference. No measurement tested the segregation energies to the interface itself, the shifts, the offsets, any interstitial, any other dopant or host, or any other sort of junction.", "numerical_checks": "In 13 cases at such junctions, r²SCAN single points in VASP came within 0.02 eV of our DFT code's for one segregation energy each and any shift, and a finer k-mesh moved those by up to 0.02 eV. A longer search found no lower site for that energy. In eight more, with Li, Na, Cu, Br, Tl, Pb, Sc and Cd, r²SCAN in VASP came within 0.03 eV.", "limits": "This is one ordered interface at 0 K, with one dopant atom in each cell. It has no steps, dislocations, vacancies, clusters or second phases, which can dominate a real sample, and nothing tests whether so much of the dopant would dissolve.", "interface": "Calculated figures here are r²SCAN's, unless another method is named. The cell is a coherent (0001) superlattice of 23 Å of GaN and 23 Å of Al₀.₂₅Ga₀.₇₅N, in the wurtzite structure, at r²SCAN's lattice constant of GaN (a = 3.183 Å). The Al₀.₂₅Ga₀.₇₅N is stretched by 0.7% in the plane. The Al₀.₂₅Ga₀.₇₅N is an ordered stand-in for the random alloy, in which every N has one Al and three Ga neighbours. The two interfaces have opposite polarisation charges, and the doped one, in the cell's middle, has the Al₀.₂₅Ga₀.₇₅N on the Ga-polar face. In the clean cell no carriers screen those charges, so an electron's energy changes by −0.09 eV/nm upwards through the GaN and by +0.09 through the Al₀.₂₅Ga₀.₇₅N. These fields depend on the layers' thicknesses, and a dopant's carriers can screen them. The atoms and the period were relaxed in r²SCAN from the ideal lattice's sites. No intermixed or stepped interface was tried, and there are no dislocations.", "definitions": "The segregation energy is that of the cell with C on the lowest site found at the interface, less that with it on the lowest found in one side's interior, both in place of N. It is negative where the dopant prefers the interface, which reaches from about 4.4 Å under the boundary to 2.6 Å over it. The boundary is the height at which GaN, below, meets Al₀.₂₅Ga₀.₇₅N. The energies in sites count from that lowest site at the interface. Every cell is neutral and has one dopant, so in an interior too the dopants form a sheet. Its carriers can pass to the other side, 1 to 2 nm away, so that reference isn't a bulk crystal's at a set Fermi level. The shift is the rise that the dopant gives to the bands of Al₀.₂₅Ga₀.₇₅N against those of GaN, from the electrostatic potential at each side's deep atoms, followed along its slope to the boundary. Only one of the cell's two interfaces is doped. An offset is the edge of Al₀.₂₅Ga₀.₇₅N less that of GaN. It wasn't tried in place of Ga or Al or as an interstitial, where it may lie lower.", "warnings": ["There is no value at a lower density, so how far the results are from a lone dopant's is untested.", "Some of these results are doubtful; see the notes after them."], "dopant_density_in_1e14_per_cm2": 2.85, "segregation_energy_eV": {"from the interior of GaN": {"r2SCAN": -0.01, "HSE06": -0.01}, "from the interior of Al₀.₂₅Ga₀.₇₅N": {"r2SCAN": -0.35, "HSE06": -0.32}}, "band_offset_shift_eV": {"r2SCAN": null, "HSE06": null}, "lowest_site_at_the_interface": {"relaxed_in": "r2SCAN", "place": "the fourth atomic layer of GaN", "sort": "in place of N", "height_over_the_boundary_A": -4.2, "neighbours": "4 Ga at 1.95 to 1.98 Å", "replaces_atom": 59, "moment_muB": {"r2SCAN": 0.6}}, "partition_energy_eV": {"inside Al₀.₂₅Ga₀.₇₅N less inside GaN": {"r2SCAN": 0.35, "HSE06": 0.32}}, "band_offsets_eV": {"r2SCAN": {"clean": {"valence": -0.21, "conduction": 0.32}}, "HSE06": {"clean": {"valence": -0.21, "conduction": 0.3}}}, "sites": [{"relaxed_in": "r2SCAN", "place": "the interior of GaN", "sort": "in place of N", "height_over_the_boundary_A": -12.0, "neighbours": "4 Ga at 1.95 to 1.98 Å", "replaces_atom": 33, "moment_muB": {"r2SCAN": 0.6}, "counts_as_the_interface": false, "energy_eV": {"r2SCAN": 0.01, "HSE06": 0.01}}, {"relaxed_in": "r2SCAN", "place": "the sixth atomic layer of GaN", "sort": "in place of N", "height_over_the_boundary_A": -6.8, "neighbours": "4 Ga at 1.95 to 1.98 Å", "replaces_atom": 49, "moment_muB": {"r2SCAN": 0.6}, "counts_as_the_interface": false, "energy_eV": {"r2SCAN": 0.01}}, {"relaxed_in": "r2SCAN", "place": "the fourth atomic layer of GaN", "sort": "in place of N", "height_over_the_boundary_A": -4.2, "neighbours": "4 Ga at 1.95 to 1.98 Å", "replaces_atom": 59, "moment_muB": {"r2SCAN": 0.6}, "counts_as_the_interface": true, "energy_eV": {"r2SCAN": 0.0, "HSE06": 0.0}, "band_offset_shift_eV": {"r2SCAN": null, "HSE06": null}}, {"relaxed_in": "r2SCAN", "place": "the second atomic layer of GaN", "sort": "in place of N", "height_over_the_boundary_A": -1.6, "neighbours": "4 Ga at 1.95 to 1.98 Å", "replaces_atom": 67, "moment_muB": {"r2SCAN": 0.7}, "counts_as_the_interface": true, "energy_eV": {"r2SCAN": 0.03}, "band_offset_shift_eV": {"r2SCAN": null}}, {"relaxed_in": "r2SCAN", "place": "the second atomic layer of GaN", "sort": "in place of N", "height_over_the_boundary_A": -1.6, "neighbours": "4 Ga at 1.95 to 1.98 Å", "replaces_atom": 65, "moment_muB": {"r2SCAN": 0.7}, "counts_as_the_interface": true, "energy_eV": {"r2SCAN": 0.01, "HSE06": 0.01}, "band_offset_shift_eV": {"r2SCAN": null, "HSE06": null}}, {"relaxed_in": "r2SCAN", "place": "the first atomic layer of Al₀.₂₅Ga₀.₇₅N", "sort": "in place of N", "height_over_the_boundary_A": 0.9, "neighbours": "4 Ga at 1.95 to 1.99 Å", "replaces_atom": 75, "moment_muB": {"r2SCAN": 0.9}, "counts_as_the_interface": true, "energy_eV": {"r2SCAN": 0.08}, "band_offset_shift_eV": {"r2SCAN": null}}, {"relaxed_in": "r2SCAN", "place": "the interior of Al₀.₂₅Ga₀.₇₅N", "sort": "in place of N", "height_over_the_boundary_A": 11.2, "neighbours": "1 Al at 1.95 Å and 3 Ga at 1.98 to 2.00 Å", "replaces_atom": 107, "moment_muB": {"r2SCAN": 1.0}, "counts_as_the_interface": false, "energy_eV": {"r2SCAN": 0.38}}, {"relaxed_in": "r2SCAN", "place": "the interior of Al₀.₂₅Ga₀.₇₅N", "sort": "in place of N", "height_over_the_boundary_A": 11.2, "neighbours": "3 Ga at 1.95 to 1.98 Å and 1 Al at 1.98 Å", "replaces_atom": 105, "moment_muB": {"r2SCAN": 1.0}, "counts_as_the_interface": false, "energy_eV": {"r2SCAN": 0.35, "HSE06": 0.32}}], "change_in_an_electrons_potential_energy": {"about": "In r²SCAN, with the dopant on that lowest site: the median over the other atoms in slices of 4 Å, against the deep atoms of GaN.", "height_over_the_boundary_A": [-22, -18, -14, -10, -6, -2, 2, 6, 10, 14, 18, 22], "eV": [-0.05, -0.04, -0.02, 0.0, -0.02, -0.08, -0.07, -0.07, -0.06, -0.05, -0.05, -0.05]}, "why_null": ["For r²SCAN's shift, HSE06's shift and a shift in sites: the doped cell has a partly filled band or bent bands, so that the shift depends on where it's read."], "structures": {"about": "Cartesian positions in Å, both relaxed in r²SCAN. The doped one has the lowest site at the interface, and began from PET-MAD's relaxed structure. Atoms count from 1.", "cell": [[6.3656, 0.0, 0.0], [-3.1828, 5.5127, 0.0], [0.0, 0.0, 46.383]], "boundary_z": 23.05, "clean": ["N -0.001 1.840 0.713", "N -1.591 4.593 0.712", "N 3.182 1.838 0.668", "N 1.589 4.593 0.713", "Ga 1.595 0.922 1.338", "Ga 4.768 0.922 1.338", "Ga -0.001 3.675 1.350", "Ga 3.181 3.670 1.338", "N 1.592 0.920 3.293", "N 4.771 0.920 3.293", "N -0.001 3.675 3.301", "N 3.181 3.673 3.293", "Ga -0.001 1.837 3.931", "Ga -1.594 4.595 3.931", "Ga 3.181 1.838 3.934", "Ga 1.591 4.595 3.931", "N -0.001 1.837 5.886", "N -1.593 4.594 5.886", "N 3.181 1.838 5.888", "N 1.591 4.594 5.886", "Ga 1.590 0.919 6.523", "Ga 4.773 0.919 6.524", "Ga -0.001 3.675 6.521", "Ga 3.181 3.676 6.523", "N 1.590 0.919 8.478", "N 4.773 0.919 8.478", "N -0.002 3.675 8.477", "N 3.181 3.675 8.478", "Ga -0.001 1.838 9.114", "Ga -1.593 4.594 9.114", "Ga 3.181 1.838 9.114", "Ga 1.590 4.594 9.114", "N -0.001 1.838 11.069", "N -1.593 4.594 11.069", "N 3.182 1.838 11.069", "N 1.590 4.594 11.069", "Ga 1.590 0.919 11.705", "Ga 4.773 0.919 11.706", "Ga -0.002 3.675 11.706", "Ga 3.181 3.675 11.705", "N 1.590 0.919 13.660", "N 4.773 0.919 13.660", "N -0.001 3.676 13.660", "N 3.181 3.676 13.660", "Ga -0.001 1.838 14.297", "Ga -1.593 4.594 14.297", "Ga 3.182 1.838 14.297", "Ga 1.590 4.594 14.297", "N -0.001 1.838 16.252", "N -1.592 4.594 16.251", "N 3.181 1.838 16.251", "N 1.590 4.594 16.252", "Ga 1.590 0.919 16.888", "Ga 4.773 0.919 16.888", "Ga -0.001 3.676 16.890", "Ga 3.181 3.676 16.888", "N 1.590 0.919 18.842", "N 4.773 0.919 18.842", "N -0.001 3.676 18.845", "N 3.181 3.676 18.842", "Ga -0.001 1.837 19.480", "Ga -1.594 4.595 19.480", "Ga 3.181 1.838 19.478", "Ga 1.591 4.595 19.480", "N -0.001 1.835 21.436", "N -1.595 4.596 21.436", "N 3.181 1.838 21.430", "N 1.593 4.596 21.436", "Ga 1.592 0.920 22.075", "Ga 4.771 0.920 22.074", "Ga -0.001 3.675 22.064", "Ga 3.182 3.674 22.075", "N 1.621 0.937 24.034", "N 4.742 0.937 24.034", "N -0.001 3.675 24.010", "N 3.182 3.640 24.034", "Ga -0.001 1.838 24.651", "Ga -1.592 4.594 24.651", "Al 3.182 1.838 24.638", "Ga 1.590 4.594 24.651", "N 0.000 1.873 26.607", "N -1.561 4.576 26.607", "N 3.182 1.838 26.532", "N 1.560 4.576 26.607", "Ga 1.597 0.923 27.211", "Ga 4.767 0.923 27.212", "Al 0.000 3.675 27.207", "Ga 3.182 3.668 27.211", "N 1.624 0.938 29.168", "N 4.741 0.938 29.168", "N 0.000 3.675 29.098", "N 3.182 3.637 29.168", "Ga 0.000 1.844 29.773", "Ga -1.586 4.591 29.772", "Al 3.183 1.838 29.773", "Ga 1.586 4.591 29.773", "N 0.000 1.875 31.730", "N -1.559 4.575 31.729", "N 3.183 1.838 31.663", "N 1.559 4.575 31.730", "Ga 1.597 0.922 32.336", "Ga 4.769 0.922 32.336", "Al 0.000 3.675 32.334", "Ga 3.183 3.669 32.336", "N 1.624 0.938 34.292", "N 4.742 0.938 34.292", "N 0.000 3.675 34.224", "N 3.183 3.638 34.292", "Ga 0.000 1.844 34.898", "Ga -1.586 4.591 34.898", "Al 3.183 1.838 34.897", "Ga 1.586 4.591 34.898", "N 0.000 1.876 36.855", "N -1.559 4.575 36.855", "N 3.183 1.838 36.787", "N 1.559 4.575 36.855", "Ga 1.596 0.922 37.460", "Ga 4.769 0.922 37.460", "Al 0.000 3.675 37.459", "Ga 3.182 3.669 37.460", "N 1.623 0.938 39.417", "N 4.742 0.938 39.417", "N 0.000 3.676 39.350", "N 3.182 3.638 39.417", "Ga 0.000 1.844 40.023", "Ga -1.586 4.591 40.023", "Al 3.182 1.838 40.020", "Ga 1.586 4.591 40.023", "N -0.001 1.876 41.980", "N -1.559 4.575 41.980", "N 3.182 1.838 41.909", "N 1.558 4.575 41.980", "Ga 1.597 0.923 42.584", "Ga 4.767 0.923 42.584", "Al -0.001 3.675 42.585", "Ga 3.182 3.668 42.584", "N 1.625 0.939 44.540", "N 4.738 0.939 44.540", "N -0.001 3.675 44.478", "N 3.182 3.635 44.540", "Ga -0.001 1.842 45.144", "Ga -1.589 4.592 45.143", "Al 3.182 1.838 45.152", "Ga 1.587 4.592 45.144"], "doped": ["N 0.000 1.845 0.703", "N -1.590 4.599 0.703", "N 3.182 1.843 0.658", "N 1.589 4.599 0.703", "Ga 1.596 0.927 1.327", "Ga 4.769 0.927 1.327", "Ga 0.000 3.681 1.338", "Ga 3.182 3.675 1.327", "N 1.593 0.926 3.280", "N 4.772 0.926 3.280", "N 0.000 3.681 3.287", "N 3.182 3.679 3.280", "Ga 0.000 1.842 3.916", "Ga -1.593 4.600 3.916", "Ga 3.182 1.843 3.920", "Ga 1.592 4.600 3.916", "N 0.000 1.843 5.869", "N -1.592 4.600 5.869", "N 3.182 1.843 5.871", "N 1.592 4.600 5.869", "Ga 1.591 0.924 6.506", "Ga 4.774 0.924 6.506", "Ga 0.000 3.681 6.504", "Ga 3.182 3.682 6.506", "N 1.591 0.924 8.457", "N 4.774 0.924 8.457", "N 0.000 3.681 8.457", "N 3.183 3.681 8.457", "Ga 0.000 1.844 9.094", "Ga -1.591 4.600 9.094", "Ga 3.183 1.843 9.091", "Ga 1.591 4.600 9.094", "N 0.000 1.844 11.046", "N -1.591 4.600 11.046", "N 3.183 1.844 11.042", "N 1.591 4.600 11.046", "Ga 1.593 0.926 11.681", "Ga 4.772 0.926 11.681", "Ga 0.000 3.681 11.683", "Ga 3.183 3.679 11.681", "N 1.595 0.927 13.632", "N 4.771 0.927 13.632", "N 0.000 3.681 13.635", "N 3.183 3.677 13.632", "Ga 0.000 1.840 14.267", "Ga -1.594 4.602 14.267", "Ga 3.183 1.844 14.280", "Ga 1.595 4.602 14.267", "N 0.000 1.833 16.212", "N -1.600 4.606 16.213", "N 3.182 1.844 16.244", "N 1.601 4.606 16.212", "Ga 1.585 0.922 16.871", "Ga 4.779 0.922 16.872", "Ga 0.000 3.681 16.865", "Ga 3.182 3.688 16.871", "N 1.589 0.924 18.841", "N 4.775 0.925 18.841", "C 0.003 3.680 18.817", "N 3.182 3.685 18.841", "Ga -0.004 1.837 19.513", "Ga -1.598 4.605 19.515", "Ga 3.182 1.844 19.481", "Ga 1.595 4.607 19.513", "N 0.000 1.829 21.469", "N -1.604 4.608 21.469", "N 3.183 1.844 21.441", "N 1.605 4.608 21.469", "Ga 1.596 0.929 22.105", "Ga 4.769 0.928 22.106", "Ga 0.001 3.681 22.075", "Ga 3.182 3.676 22.105", "N 1.625 0.945 24.061", "N 4.741 0.945 24.061", "N 0.000 3.682 24.025", "N 3.183 3.643 24.061", "Ga 0.000 1.846 24.671", "Ga -1.589 4.600 24.671", "Al 3.183 1.844 24.667", "Ga 1.590 4.600 24.671", "N 0.001 1.880 26.625", "N -1.560 4.582 26.625", "N 3.183 1.844 26.556", "N 1.561 4.583 26.625", "Ga 1.598 0.928 27.230", "Ga 4.769 0.929 27.230", "Al 0.001 3.682 27.225", "Ga 3.183 3.675 27.230", "N 1.625 0.944 29.184", "N 4.742 0.944 29.184", "N 0.001 3.682 29.115", "N 3.183 3.644 29.184", "Ga 0.001 1.850 29.787", "Ga -1.585 4.597 29.787", "Al 3.183 1.844 29.787", "Ga 1.586 4.597 29.787", "N 0.001 1.882 31.742", "N -1.558 4.581 31.742", "N 3.183 1.844 31.675", "N 1.559 4.582 31.742", "Ga 1.597 0.928 32.346", "Ga 4.769 0.928 32.346", "Al 0.001 3.681 32.345", "Ga 3.183 3.675 32.346", "N 1.624 0.944 34.301", "N 4.742 0.944 34.301", "N 0.000 3.681 34.233", "N 3.183 3.644 34.300", "Ga 0.000 1.850 34.904", "Ga -1.586 4.597 34.904", "Al 3.183 1.844 34.903", "Ga 1.586 4.597 34.904", "N 0.000 1.881 36.859", "N -1.559 4.581 36.859", "N 3.183 1.844 36.792", "N 1.559 4.581 36.859", "Ga 1.597 0.928 37.463", "Ga 4.769 0.928 37.463", "Al 0.000 3.681 37.462", "Ga 3.183 3.675 37.463", "N 1.624 0.943 39.418", "N 4.742 0.943 39.418", "N 0.000 3.681 39.351", "N 3.183 3.644 39.418", "Ga 0.000 1.850 40.022", "Ga -1.586 4.597 40.022", "Al 3.183 1.843 40.019", "Ga 1.586 4.597 40.022", "N 0.000 1.881 41.977", "N -1.559 4.581 41.977", "N 3.183 1.843 41.907", "N 1.559 4.581 41.977", "Ga 1.598 0.928 42.580", "Ga 4.767 0.928 42.580", "Al 0.000 3.681 42.581", "Ga 3.183 3.673 42.580", "N 1.626 0.944 44.534", "N 4.739 0.944 44.534", "N 0.000 3.681 44.471", "N 3.183 3.641 44.534", "Ga 0.000 1.848 45.136", "Ga -1.588 4.597 45.136", "Al 3.182 1.843 45.145", "Ga 1.587 4.597 45.136"]}, "notes_on_the_results": {"warnings": ["The cell's built-in field acts on any carriers that the dopant frees, so its values depend on the layers' thickness."]}, "run_times": ["r²SCAN relaxation in our DFT code, 30 runs (144 atoms): 77 to 383 s each on 16 vCPUs (AMD EPYC).", "search of the dopant's sites with the learned potential PET-MAD (144 atoms): 125 s on 16 vCPUs (Intel Xeon).", "r²SCAN single point in our DFT code, 19 runs (144 atoms): 50 to 311 s each on 16 vCPUs (AMD EPYC).", "r²SCAN single point in our DFT code, 8 runs (144 atoms): 330 to 1,239 s each on 60 vCPUs (AMD EPYC, Intel Xeon).", "run in our DFT code that needed a larger machine, 2 runs (144 atoms): 471 to 730 s each on 60 vCPUs (AMD EPYC, Intel Xeon).", "run in our DFT code that needed a larger machine (144 atoms): 211 s on 16 vCPUs (AMD EPYC).", "HSE06 single point in our DFT code, 5 runs (144 atoms): 93 to 576 s each on 60 vCPUs (AMD EPYC).", "HSE06 single point in our DFT code (144 atoms): 199 s on 16 vCPUs (AMD EPYC).", "HSE06 single point in our DFT code, 4 runs (144 atoms): 331 to 446 s each on 32 vCPUs (AMD EPYC).", "r²SCAN band edges of a bulk crystal in our DFT code, 4 runs (4 to 16 atoms): 6 to 23 s each on 16 vCPUs (AMD EPYC).", "HSE06 band edges of a bulk crystal in our DFT code, 2 runs (4 to 16 atoms): 10 to 40 s each on 16 vCPUs (AMD EPYC)."]}